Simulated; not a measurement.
{"formula": "Cu2InTeS2", "space_group": "Cc", "property": "orbital make-up of the electronic states", "method": {"name": "r²SCAN, with Löwdin's projections of the states", "program": "our DFT code", "known_error": "In our tests on 61 crystals, our DFT code and VASP agreed within 0.05 eV on a centre and 1 point on a share nine times in ten, but another choice of orbitals often changes a share by 10 to 60% of itself, and typically moves a centre by 0.1 eV, or by 0.3 for an early metal's d and 0.7 for a metal's p."}, "notes": ["Our DFT code projects the states on free atoms' orbitals, made orthogonal by Löwdin's method, and our own script averages over energy, so counts and shares are approximate.", "A shell's centre is the mean energy of the middle 80% of its filled states, over all its element's atoms, and its marks are the means around their 10% and 90% points. Its count includes its share of the bonds, so a formally empty shell has one too.", "Energies are from the Fermi level, and states are counted down to −12 eV, or −17 for In 5s, In 5p, Te 5s, Te 5p and S 3p. A shell may have gaps between its marks, so its centre is a mean and needn't be a level. Weight in a distant band can pull a mark far out, and the centre too.", "Densities of states are of both spins, and are converged to about 5%, except beside narrow peaks and in dips. Those at the Fermi level are averaged over about 0.1 eV, so beside a steep edge they take in its tail.", "The rest of the states lies in shells that aren't named, such as most elements' outer s, or in no orbital, as between the atoms. Most metals' empty p shells aren't projected on, so their neighbours' counts and shares take in part of that weight.", "These states are calculated without spin–orbit coupling, which would split In 5p and Te 5p."], "values": {"filled_shells": {"Cu 3d": {"electrons_per_atom": 9.7, "centre_eV": -2.29, "lower_mark_eV": -3.9, "upper_mark_eV": -1.0}, "In 5s": {"electrons_per_atom": 1.0, "centre_eV": -6.53, "lower_mark_eV": -13.1, "upper_mark_eV": -2.4}, "In 5p": {"electrons_per_atom": 1.6, "centre_eV": null, "lower_mark_eV": null, "upper_mark_eV": -1.4}, "Te 5s": {"electrons_per_atom": 1.8, "centre_eV": -11.35, "lower_mark_eV": -11.7, "upper_mark_eV": -7.4}, "Te 5p": {"electrons_per_atom": 4.5, "centre_eV": -2.79, "lower_mark_eV": -5.2, "upper_mark_eV": -0.4}, "S 3p": {"electrons_per_atom": 4.8, "centre_eV": -3.82, "lower_mark_eV": -5.8, "upper_mark_eV": -1.0}}, "states_at_the_fermi_level_per_eV_per_atom": 0.5, "mean_states_per_eV_per_atom_in_ranges_from_the_fermi_level": {"−1.5 to 0 eV": 0.81, "−0.3 to 0 eV": 0.57, "0 to 0.3 eV": 0.42, "0 to 1.5 eV": 0.11}, "shares_at_the_fermi_level_percent": {"Cu 3d": 36, "Te 5p": 33, "S 3p": 25, "In 5p": 2, "In 5s": 1, "the rest": 4}, "states_at_the_fermi_level_per_eV_per_atom_of_its_element": {"Cu 3d": 0.54, "In 5s": 0.016, "In 5p": 0.058, "Te 5s": 0.01, "Te 5p": 0.98, "S 3p": 0.37}}, "structure": {"cell": {"a": 6.939, "b": 12.001, "c": 6.816, "beta": 108.71}, "sites": [["Cu", "4a", 0, 0.1018, 0], ["Cu", "4a", 0.0025, 0.2611, 0.5423], ["In", "4a", 0.0308, 0.412, 0.0274], ["Te", "4a", 0.1101, 0.0839, 0.3921], ["S", "4a", 0.1529, 0.2433, 0.8927], ["S", "4a", 0.1519, 0.4058, 0.4177]], "relaxed_in": "r²SCAN", "starting_structure": "a calculated one from the Open Quantum Materials Database"}, "ground_state": {"method": "r²SCAN", "program": "our DFT code", "energy_above_hull_meV_per_atom": 31, "magnetic_order": "none"}, "notes_on_the_results": {"notes": ["Part of In 5p lies far down, among the s bands, which pull its lower mark down to −13.4 eV, and can pull its centre too, which comes out at −5.92 eV, so neither is given as a value.", "Within 1.5 eV of the Fermi level the density of states, per eV and atom and averaged over about 0.1 eV, is highest (1.09) at −1.25 eV. It stays above half of that from −2.48 to −0.08 eV, which reaches beyond those 1.5 eV. Unaveraged, it is under 0.002, as in a gap or a very light band, from about +0.63 to +1.33 eV."]}, "run_times": {"this_property": ["Our DFT code, r²SCAN single point with density of states (12 atoms, 6×6×6 k-mesh, 1,440-point k-mesh for the density of states): 2.2 min on 16 vCPUs (AMD EPYC)."]}}